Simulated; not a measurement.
{"formula": "Ac2CoFeO6", "space_group": "P4/mmm", "property": "band gap", "method": {"name": "HSE06, without phonons or spin–orbit coupling, but for the values that name the coupling", "program": "dft", "known_error": "In our tests on 44 magnetic insulators of 3d metals, HSE06 missed the measured gap, mostly an edge of absorption, by 0.7 eV on average, and was usually too wide."}, "notes": ["Whether the gap is direct is judged in the zone of the magnetic cell, which is twice as large as the crystal's primitive cell and folds its bands.", "If this gap lies between the filled and the empty d levels of Co, HSE06 may overstate it, since in pyrite it sets such levels over 1 eV farther apart than GW does (Zhang and Jiang, 2021, Front. Chem. 9, 747972).", "Excitations within a partly filled d shell can absorb light far below this gap.", "That is with the moments along c, and is only an estimate, since a magnet's band edges may be other states in the two methods.", "The remaining notes are on the crystal's structure and ground state.", "r²SCAN+U can choose the wrong magnetic order, or give one to a crystal that really has none."], "values": {"band_gap_eV": 2.8, "gap_type": "indirect", "least_direct_gap_eV": 2.94, "band_gap_with_spin_orbit_eV": 2.78, "sizes_of_the_largest_moments_within_atomic_spheres_μB": {"Fe": 3.95, "Co": 0.14}}, "structure": {"cell": {"a": 5.541, "c": 3.939}, "sites": [["Co", "1a", 0, 0, 0], ["Fe", "1c", 0.5, 0.5, 0], ["Ac", "2e", 0, 0.5, 0.5], ["O", "1b", 0, 0, 0.5], ["O", "1d", 0.5, 0.5, 0.5], ["O", "4j", 0.2457, 0.2457, 0]], "relaxed_in": "r²SCAN+U (U = 2.3 eV on Co and 2.5 eV on Fe)", "starting_structure": "a calculated one from the Alexandria database"}, "ground_state": {"method": "r²SCAN+U", "program": "dft", "energy_above_hull_meV_per_atom": 8, "band_gap_eV": 1.92, "band_gap_with_spin_orbit_eV": 1.9, "magnetic_order": "antiferromagnetic"}, "notes_on_the_results": {"notes": ["The gap with spin–orbit coupling is HSE06's, less the 0.02 eV that the coupling takes from the gap in r²SCAN+U on this structure.", "The remaining notes are on the crystal's structure and ground state.", "The crystal lies 8 meV per atom above another structure of this formula, one from our own calculations in space group C2/m."]}, "run_times": {"this_property": ["HSE06 single point with band energies (20 atoms, 32 k-points, bands at 3 k-points, spin-polarised): 60 s on 32 vCPUs (Intel Xeon)."]}}